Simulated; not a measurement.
{"formula": "NdB3O6", "space_group": "C2/c", "property": "point defect", "of": {"defect": "B vacancy", "site": ["B", "4e", 0, 0.7791, 0.25]}, "method": {"name": "r²SCAN supercell at one k-point, searched from several starting structures in PBEsol, corrected for its size, and set against HSE06's band edges", "program": "VASP 6.6.1, with our DFT code for the band edges and the permittivity, and pydefect 0.10.1 for the correction", "known_error": "This sort of defect wasn't checked systematically, but donors' levels deeper than 0.1 eV were 0.4 eV from measured ones on average, and anion vacancies' 0.6 eV, and localised holes were up to 0.8 eV too deep; formation energies were 0.5 eV off for Schottky and Frenkel pairs, nearly all in halides, and a like calculation of neutral oxygen vacancies was 0.8 eV off."}, "notes": ["Aligned by the mean electrostatic potential, HSE06's valence-band top lies 0.86 eV below r²SCAN's, and its conduction-band bottom 0.28 eV above r²SCAN's, whose gap is 6.24 eV with the supercell's settings. The 4f electrons of Nd are held in the core, so any band edge, level or trapping that they would bring is left out. Unless it is said below, a deep level stays put while those edges move, so its depth changes by that edge's shift.", "The remaining notes are on the crystal's structure and ground state.", "A real form can lie above another if it is made at high pressure or temperature. DFT can also misrank two forms, as r²SCAN puts rutile above anatase, and hcp Co above bcc.", "Nd is calculated as trivalent, with its 4f electrons held in the core, so their moment and levels are left out. Its PAW file is pslibrary's, regenerated with an added f projector that was set by agreement with VASP.", "The gap in r²SCAN is usually too narrow, but the 4f levels that are left out, above all Pr's and Tb's, can really lie inside a wide gap, and make the real one narrower still."], "caution": "Some of these results are doubtful; see the notes after them.", "values": {"host_band_gap_eV": 7.38, "stable_charges": [3, 2, 1, -2, -3], "transition_levels": [{"charges": "+3/+2", "above_valence_band_eV": 0.06, "below_conduction_band_eV": 7.33}, {"charges": "+2/+1", "above_valence_band_eV": 0.5, "below_conduction_band_eV": 6.88}, {"charges": "+1/-2", "above_valence_band_eV": null, "below_conduction_band_eV": null}, {"charges": "-2/-3", "above_valence_band_eV": 3.24, "below_conduction_band_eV": 4.14, "kind": "hole localised at the defect"}], "formation_energy_with_fermi_level_at_valence_band_top_eV": {"+3": 3.03, "+2": 3.09, "+1": 3.59, "0": 5.44, "-1": 7.1, "-2": 8.64, "-3": 11.88}, "formation_energy_with_fermi_level_in_mid_gap_eV": 0.81, "growth_for_these_energies": {"favours_the_defect": "most", "chemical_potentials_from_elements_at_0_K_eV": {"B": -4.86}, "in_equilibrium_with": ["O₂ gas at 1000 K and 1 bar", "solid Nd₂B₄O₉ (structure by analogy)"]}, "opposite_growth": {"chemical_potentials_from_elements_at_0_K_eV": {"B": -0.17}, "in_equilibrium_with": ["solid Nd₂B₄O₉ (structure by analogy)", "solid B₆O from the Materials Project"], "adds_to_formation_energy_eV": 4.68}, "unpaired_electrons": {"+3": 0, "+2": 1, "+1": 0, "-2": 1, "-3": 0}, "capture_of_a_carrier": {"charge_before": -2, "captures": "electron", "zero_phonon_line_eV": 4.14, "relaxation_energy_eV": 1.24, "mean_phonon_energy_meV": 110, "huang_rhys_factor": null, "classical_barrier_to_nonradiative_capture_eV": 1.7, "emission_peak_if_radiative_eV": 2.9, "emission_width_at_300_K_eV": 0.88}}, "structure": {"cell": {"a": 9.8, "b": 8.102, "c": 6.37, "beta": 126.56}, "sites": [["Nd", "4e", 0, 0.1984, 0.25], ["B", "4e", 0, 0.7791, 0.25], ["B", "8f", 0.2254, 0.433, 0.0839], ["O", "8f", 0.1022, 0.3123, 0.9926], ["O", "8f", 0.1056, 0.1118, 0.712], ["O", "8f", 0.2006, 0.4121, 0.5009]], "relaxed_in": "r²SCAN", "starting_structure": "a measured one from the Crystallography Open Database"}, "ground_state": {"method": "r²SCAN", "program": "our DFT code", "energy_above_hull_meV_per_atom": 11, "magnetic_order_without_4f_moments": "none"}, "notes_on_the_results": {"notes": ["Charges from +3 to −3 were calculated, in a supercell of 80 atoms whose images lie 9.8 Å apart. There, at one mean-value k-point, away from Γ, VASP relaxed 52 defect structures with PBEsol, and then, with r²SCAN, the best at each charge that the defect held. A relaxation stops, often at its first step in the second functional, once it is predicted to gain under 4 meV more in the first or 8 meV in the second, and that gain is counted. One that runs out of steps may have up to 50 meV left. The size correction (after Kumagai and Oba) uses a static permittivity of 7.7 to 8.6 by axis. Of two sites it is on the one that is lowest at a charge of −3, by 0.52 eV in PBEsol. Its other charges were started only there, and on another site its levels may differ.", "The level (+1/−2) isn't settled, since if the localised hole comes out too deep, it comes out too near the valence band. The crossing (+1/−3) doesn't depend on that, and lies 2.07 eV above the valence-band top. At the level (−2/−3) the hole is localised on a single O (one with 2 B and 1 Nd neighbours). Its energy is taken from the orbital that it empties, in the distorted cell with that orbital filled, since r²SCAN would spread it out, and moves with the valence-band top from r²SCAN to HSE06.", "At a charge of −3, one O atom nearby moves 1.0 Å, and then has 2 B at 1.52 Å, while 2 other O atoms move 0.5 to 0.7 Å. At a charge of +1, one O atom nearby moves 1.7 Å, into the empty site, and then has 2 O at 1.43 to 1.51 Å, while 2 other O atoms move 0.9 to 1.0 Å. At a charge of +2, with one unpaired electron and 65% of the atoms' spin on one O, one O atom nearby moves 1.6 Å, into the empty site, and then has 2 O at 1.43 to 1.50 Å, while 2 other O atoms move 0.9 Å. At a charge of +3, one O atom nearby moves 1.3 Å, and then has 2 O at 1.40 to 1.60 Å, while 3 other O atoms move 0.8 to 1.3 Å, and 4 atoms have between them formed 2 O–O bonds of 1.40 Å. At a charge of −2 the defect has the localised hole. 78% of its orbital is on one O, with 8% on another O nearby. The first O's 2 bonds to B, of 1.37 to 1.59 Å, change by between −0.01 and +1.12 Å, and its bond to Nd, of 2.59 Å, shortens by 0.06 Å. The O moves 0.64 Å relative to those neighbours. A bond breaks between one B and one O, which part from 1.59 to 2.72 Å.", "At a charge of −1 it or the atoms near it can rearrange, but the best such structure that was found misses being stable by 0.15 eV where it comes nearest: one O atom nearby moves 1.7 Å, and then has 1 B at 1.42 Å and 1 O at 1.47 Å.", "At a charge of −2 the defect can capture an electron from the conduction-band bottom, which frees 4.14 eV. The atoms then move, by 5.2 amu^½ Å in mass-weighted distance, and give 1.24 eV to phonons, so the emission peaks at 2.90 eV. Of that relaxation, 0.51 eV is the correction for the cell's size, mostly for the ions' polarisation beyond it. The motion and its forces are only those within the cell. By the forces that set off that motion, the phonons' mean energy is 110 meV, and so the Huang–Rhys factor is 11. That makes the band 0.87 eV wide at half its height in the cold, and 0.88 eV at 300 K. The two states' parabolas cross 1.7 eV up, which is the classical barrier to capture without light. Any error in HSE06's gap passes into these energies. Stiff modes rule the phonons' mean energy, and far softer ones the atoms' motion, so that Huang–Rhys factor can't be trusted. The electron is taken from its band's edge, though by this method it first traps itself in this crystal, by 1.26 eV, which would lower the zero-phonon line by as much. In our tests in GaN, this method's emission peaks were 0.15 to 0.9 eV too low.", "At a charge of +1 at least one starting structure didn't settle, or rearranged the whole cell, and is left out. At a charge of −1 or above, the vacancy's holes can bond the anions around it in many ways. So further starting structures brought those anions together, or moved one towards the empty site. The most promising new structures, if any, were also relaxed in r²SCAN, and count where it finds them clearly lower. A still lower one isn't ruled out. That near the valence-band top, and at so high a charge, (+3/+2) may not lie in the gap at all, given the error of the correction for the cell's size.", "By this method a hole also traps itself in the perfect crystal, by 0.61 eV, so no more than the rest of its depth binds it to the defect.", "These numbers aren't settled, and are only for information. Counted from the valence-band top, the runs put the level (+1/−2) at 1.68 eV.", "O₂ is taken as no richer than at 1000 K and 1 bar, and all else is at 0 K. With the Fermi level less than 3.42 eV below the conduction-band bottom its energy is below zero, so it would form until it had pushed the Fermi level back.", "The size correction reaches 2.3 eV, so the energy at a charge of −3 is less sure. The level (+3/+2) lies inside r²SCAN's own valence band, and would leave the gap if it moved with that edge to HSE06's. The level (+2/+1) lies inside r²SCAN's own valence band, and would leave the gap if it moved with that edge to HSE06's. By this method, the last hole at a charge of +3 and +2 is bound hardly more deeply, if at all, than one that traps itself in the perfect crystal, which gains 0.61 eV with its self-interaction avoided. So it may belong or pass to the host, and those charges may not be stable. Only the nearest neighbours are listed, so longer bonds may be left out. HSE06 often makes so wide a gap too narrow, by a few tenths of an eV or, in the widest, by over 2 eV, so levels may lie further from one edge or both than is given, and one just inside the true gap may be missed. The edges' error also passes into the formation energies of charged states, and of those with a shallow or localised carrier.", "The remaining notes are on the crystal's structure and ground state.", "The crystal lies 11 meV per atom above another structure of this formula, one from the Materials Project in space group Pnma."]}, "run_times": {"this_property": ["Our DFT code, r²SCAN single point (20 atoms, 48 k-points): 6 s on 4 vCPUs (AMD EPYC).", "Our DFT code, HSE06 single point with band energies (20 atoms, 3×3×3 k-mesh, bands at 5 k-points): 58 s on 16 vCPUs (AMD EPYC).", "Our DFT code, r²SCAN single point with band energies (20 atoms, 100 k-points, bands at 4 k-points): 16 s on 4 vCPUs (AMD EPYC).", "Our DFT code, r²SCAN DFPT Γ-point phonons, permittivity and Born charges with their ground state (20 atoms, 48 k-points): 4.6 min on 16 vCPUs (AMD EPYC).", "pydefect, finite-size charge corrections, 64 runs: 2 to 7 s each on 4 vCPUs, summing to 3.1 min.", "Its runs, timed or not, include those on the perfect crystal, and any on an element, but not those behind its hull of competing phases."]}}